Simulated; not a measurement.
{"series": "Capture at the (+2/+1) level of K on a cation's site, in several hosts", "what_changes": "the host", "about": "These values are gathered from the members' own records, and the series may have further members that aren't given here. A pair of members is compared in the methods that have both. The methods disagree on it if two put it in opposite orders, each by more than any stated margin, and it's otherwise too close to tell if one is within that margin. Signs are counted likewise. A percentage is null where the mean size is within the margin. Agreement between methods doesn't show that they're right.", "quantities": [{"quantity": "the level above the valence band, in eV", "methods_and_checks": ["DFT, in supercells of 120 to 224 sites, with the screened hybrid HSE06, r²SCAN with 1/ε∞ of exact exchange (DD-r²SCAN), the middle-range hybrid HISS and plain r²SCAN. Each has its own band edges and its own curves, along the line between the two charges' minima. A small v is a vacancy. HSE06's levels passed their lab check, missing 55 measured ones, mostly in Si, Ge and GaN, by 0.13 eV on average (10% of the gap), while HISS's and r²SCAN's failed it. HSE06's differences within a host missed by 0.14 eV, nearly their own mean size, its only three in oxides were about 0.4 eV too shallow, and no gate oxide or silicon nitride was checked."], "members": [{"member": "K_Ga in wurtzite GaN", "note": "Its own record has further notes. It's outside the gap in r²SCAN.", "HSE06": 0.3, "HISS": 0.72, "r²SCAN": -0.17}, {"member": "K_Al in wurtzite AlN", "note": "Its own record has further notes.", "HSE06": 0.62, "DD-r²SCAN": 1.18, "HISS": 1.08, "r²SCAN": 0.16}]}, {"quantity": "the mean of the two charges' relaxation energies, in eV", "methods_and_checks": ["DFT, in supercells of 120 to 224 sites, with the screened hybrid HSE06, r²SCAN with 1/ε∞ of exact exchange (DD-r²SCAN), the middle-range hybrid HISS and plain r²SCAN. Each has its own band edges and its own curves, along the line between the two charges' minima. A small v is a vacancy. These missed their lab check: 20 in HSE06, mostly in GaN, were too large by 0.17 eV on average (53% of their mean), as an offset and not a factor, though changes within a host were good to 28%."], "members": [{"member": "K_Ga in wurtzite GaN", "note": "Its own record has further notes. r²SCAN's rests on an extended curve. In HSE06, DD-r²SCAN, HISS and r²SCAN K_Ga(+1) changes its electronic state on the way to the conduction band, probably as its remaining hole hops to the carrier's atom.", "DD-r²SCAN": 0.68, "HISS": 0.76, "r²SCAN": 0.37}, {"member": "K_Al in wurtzite AlN", "note": "Its own record has further notes. In HSE06, DD-r²SCAN, HISS and r²SCAN K_Al(+1) changes its electronic state on the way to the conduction band, probably as its remaining hole hops to the carrier's atom.", "HSE06": 0.73, "DD-r²SCAN": 0.85, "HISS": 0.9, "r²SCAN": 0.54}]}, {"quantity": "the classical barrier to capturing a hole, in eV, where the level is in the gap and the curves give one under 2.5", "methods_and_checks": ["DFT, in supercells of 120 to 224 sites, with the screened hybrid HSE06, r²SCAN with 1/ε∞ of exact exchange (DD-r²SCAN), the middle-range hybrid HISS and plain r²SCAN. Each has its own band edges and its own curves, along the line between the two charges' minima. A small v is a vacancy. These missed their lab check: half of 16 in HSE06 were 0.12 to 2.3 eV where the measured activation energy is under 0.09, so a high one doesn't show that the real capture is slow."], "members": [{"member": "K_Ga in wurtzite GaN", "note": "Its own record has further notes.", "HSE06": 0.05, "DD-r²SCAN": 0.0, "HISS": 0.0}, {"member": "K_Al in wurtzite AlN", "note": "Its own record has further notes.", "HSE06": 0.01, "DD-r²SCAN": 0.04, "HISS": 0.01, "r²SCAN": 0.08}], "agreement": {"margin": 0.03, "all methods": {"on_each_member's_sign": {"agree": 0, "disagree": 0, "too_close_to_tell": 2}, "on_each_pair's_order": {"agree": 0, "disagree": 1}}, "DD-r²SCAN against HSE06": {"on_each_member's_sign": {"agree": 0, "disagree": 0, "too_close_to_tell": 2}, "on_each_pair's_order": {"agree": 0, "disagree": 1}, "mean_difference": -0.01, "mean_absolute_difference_as_percent_of_the_mean_size": 133.3, "mean_absolute_difference_in_changes_between_members_as_percent_of_their_mean_size": 200.0}, "HISS against HSE06": {"on_each_member's_sign": {"agree": 0, "disagree": 0, "too_close_to_tell": 2}, "on_each_pair's_order": {"agree": 0, "disagree": 0, "too_close_to_tell": 1}, "mean_difference": -0.025, "mean_absolute_difference_as_percent_of_the_mean_size": 83.3, "mean_absolute_difference_in_changes_between_members_as_percent_of_their_mean_size": 125.0}}}]}